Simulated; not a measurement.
{"formula": "BaVSe3", "space_group": "P6_3/mmc", "property": "magnetocrystalline anisotropy and orbital moments", "method": {"name": "r²SCAN with spin–orbit coupling, in the projected form, by second variation, summed by tetrahedra", "program": "dft", "known_error": "On 20 ferromagnetic metals in our tests, given their measured structures and orders, it had the measured easy direction for 16 and the anisotropy constant within a factor of two for 10, but another order can reverse its sign. r²SCAN has no unique form for spins that can tilt. On 60 random magnets with small cells, in the DFT code but with smearing, older PAW data and coarser k-meshes, the spin–orbit part in its multicollinear form, which we trust less, differed from the projected form's by a median of 21%, and had the other sign for 6. In the projected form, second variation came within 10% of self-consistent runs for 56 of the 58 of those that had both."}, "notes": ["The anisotropy is for 0 K, and includes the dipolar energy. We haven't tested the orbital moments against measurements.", "The remaining notes are on the crystal's structure and ground state.", "A real form can lie above another if it is made at high pressure or temperature. DFT can also misrank two forms, as r²SCAN puts rutile above anatase, and hcp Co above bcc.", "Without a U, r²SCAN can turn an insulating sulfide or selenide with moments into a metal, as r²SCAN did GaV₄S₈ in our tests, though most such metals had no gap in HSE06 either.", "r²SCAN can give a metal moments that are too large, or that the real one lacks, and can choose the wrong order."], "values": {"anisotropy_constant_MJ_per_m3": -1.19, "anisotropy_energy_meV_per_magnetic_atom": -0.95, "easy_plane_at_right_angles_to": "c", "direction_is_clear_of_the_k_point_error": true, "spin_magnetisation_T": 0.09, "orbital_moments_μB": {"spins along c": {"V": -0.042, "Se": 0.019}, "spins along a": {"V": -0.018, "Se": 0.018}}}, "structure": {"cell": {"a": 6.984, "c": 6.021}, "sites": [["Ba", "2c", "1/3", "2/3", 0.25], ["V", "2a", 0, 0, 0], ["Se", "6h", 0.8333, 0.6666, 0.25]], "relaxed_in": "r²SCAN", "starting_structure": "a measured one from the Crystallography Open Database"}, "ground_state": {"method": "r²SCAN", "program": "dft", "energy_above_hull_meV_per_atom": 21, "magnetic_order": "ferromagnetic"}, "notes_on_the_results": {"notes": ["Spin–orbit coupling is added to the collinear state by second variation. In r²SCAN the spin moments within atomic spheres are V 1.45, Se −0.15 μB.", "The spins lie in the plane at right angles to c. Along c they cost 0.95 meV per magnetic atom more, so K = −1.19 MJ/m³, to within about 0.26 from the k-points and how they are summed.", "In meV per magnetic atom, the energy along a less that along c is made of −0.54 from spin–orbit coupling in second variation with smearing, −0.42 from removing the smearing and +0.01 from the dipolar fields between the atoms (without a sample's shape). Half the change in each element's spin–orbit energy is Ba −0.03, V +0.09, Se −0.30. That splits what two elements cause together equally between them, and would add up to the first part if second order were exact. Here the shares add up to −0.24, which is far from it, so they are at best a rough guide to which element causes the anisotropy.", "Orbital moments are means over a site's atoms, projected on orthogonalised (Löwdin) atomic orbitals, in second variation, and positive where parallel to the atom's spin.", "The anisotropy field 2|K|/M would be 31.9 T, but no field, magnetic hardness or energy product is given as a value where μ₀M is under 0.2 T.", "The dipolar part is summed over the spin density of the run without spin–orbit coupling. It leaves out each atom's field on itself, taking an atom to be all the points that lie nearest to it.", "In its projected form, r²SCAN sees the spin density only along the direction that is being tested, so a tilt of the spins away from that direction has no exchange field.", "By the DFT code's own check, second variation's spin–orbit part may be off even in sign, through terms of higher order in the coupling or too coarse a k-mesh.", "The finest k-mesh has 4,374 points. The directions' energies are summed on it by tetrahedra, which have no smearing but converge more slowly with the k-mesh. The density, the spin and orbital moments and the elements' shares have a Gaussian smearing of 0.1 eV. The PAW data and the cutoff, of 495 eV, are the defaults of the DFT code.", "The remaining notes are on the crystal's structure and ground state.", "Another structure of this formula, one from the Materials Project in space group Cmc2_1, lies 15 meV per atom below the crystal."]}, "run_times": {"this_property": ["r²SCAN single point (10 atoms, 162 k-points, spin-polarised): 46 s on 4 vCPUs (Intel Xeon).", "NumPy and SciPy, dipolar sum over the spin density: 13 s on 4 vCPUs (Intel Xeon).", "r²SCAN single point with force-theorem magnetic anisotropy, continued from the converged state, 2 runs (10 atoms, 162 k-points, spin-polarised): 5.8 min (1,296-point k-mesh for the non-self-consistent bands) and 13 min (4,374-point k-mesh for the non-self-consistent bands) on 4 vCPUs (Intel Xeon).", "Together these used 79 vCPU-minutes."]}}